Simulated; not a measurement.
{"formula": "Cs2NaLi3Sb2", "space_group": "Pm", "property": "band gap", "method": {"name": "HSE06, without phonons or spin–orbit coupling, but for the values that name the coupling", "program": "dft", "known_error": "In our tests on 150 semiconductors to which it gave 1 to 4 eV, HSE06 missed the measured gap by 0.3 eV on average, and was up to about 1 eV too narrow in ionic ones."}, "notes": ["The change that spin–orbit coupling makes to the gap is from HSE06 made self-consistent with it.", "In our tests on 16 gaps under 4 eV, HSE06 with the coupling was 0.2 eV narrower than measured on average, and it can be 1 eV narrower in an ionic crystal."], "structure": {"cell": {"a": 7.012, "b": 4.934, "c": 7.615, "beta": 91.82}, "sites": [["Cs", "1a", 0, 0, 0], ["Cs", "1b", 0.2099, 0.5, 0.471], ["Na", "1a", 0.4839, 0, 0.7836], ["Li", "1a", 0.5389, 0, 0.1821], ["Li", "1b", 0.6938, 0.5, 0.3153], ["Li", "1b", 0.7073, 0.5, 0.6893], ["Sb", "1a", 0.77, 0, 0.493], ["Sb", "1b", 0.4734, 0.5, 0.0065]], "relaxed_in": "r²SCAN+rVV10", "starting_structure": "a calculated one from the Open Quantum Materials Database"}, "values": {"band_gap_eV": 1.32, "gap_type": "direct", "valence_top_at": "Γ", "conduction_bottom_at": "Γ", "least_direct_gap_eV": 1.32, "band_gap_with_spin_orbit_eV": 1.25, "least_direct_gap_with_spin_orbit_eV": 1.25}, "ground_state": {"method": "r²SCAN+rVV10", "program": "dft", "energy_above_hull_meV_per_atom": 22, "band_gap_eV": 1.11, "band_gap_with_spin_orbit_eV": 1.05, "magnetic_order": "none"}, "run_times": {"this_property": ["HSE06 single point, 2 runs (8 atoms): 8 s (18 k-points) and 35 s (64 k-points) on 16 vCPUs (Intel Xeon).", "HSE06+SOC single point (8 atoms, 18 k-points): 51 s on 16 vCPUs (Intel Xeon).", "Together these used 25 vCPU-minutes."]}}